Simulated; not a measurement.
{"formula": "ZnIn2Se2S2", "space_group": "P1", "property": "point defect", "of": {"defect": "In on Zn's site"}, "method": {"name": "HSE06 supercell at one k-point, with the atoms held where r²SCAN+rVV10 left them after a search in PBEsol, and corrected for its size", "program": "VASP 6.6.1, with our DFT code for the band gap and the permittivities, and pydefect 0.10.1 for the correction"}, "notes": ["Charges from +1 to −3 were calculated, in a supercell of 49 atoms whose images lie 10.5 Å apart. There, at one mean-value k-point, away from Γ, VASP relaxed 20 defect structures with PBEsol, and then, with r²SCAN+rVV10, the best at each charge that the defect held. A relaxation stops, often at its first step in the second functional, once it is predicted to gain under 4 meV more in the first or 8 meV in the second, and that gain is counted. One that runs out of steps may have up to 50 meV left. The size correction (after Kumagai and Oba) uses a static permittivity of 9.3 to 10.2 by axis.", "Only the nearest neighbours are listed, so longer bonds may be left out.", "A shallow level's depth isn't the hybrid's own, since the model takes its mass and permittivity from the study in r²SCAN.", "The remaining notes are on the crystal's structure and ground state.", "The gap in r²SCAN+rVV10 is typically 20 to 30% too narrow, by our tests."], "values": {"host_band_gap_eV": 2.18, "stable_charges": [1, 0], "transition_levels": [{"charges": "+1/0", "above_valence_band_eV": 2.15, "below_conduction_band_eV": 0.03, "kind": "shallow donor"}]}, "structure": {"cell": {"a": 5.554, "b": 5.603, "c": 6.878, "alpha": 113.34, "beta": 113.83, "gamma": 89.97}, "sites": [["Zn", "1a", 0, 0, 0], ["In", "1a", 0.5019, 0.4864, 0.0034], ["In", "1a", 0.7421, 0.2404, 0.5018], ["Se", "1a", 0.1322, 0.6447, 0.7328], ["Se", "1a", 0.9236, 0.8591, 0.2698], ["S", "1a", 0.3499, 0.3689, 0.2528], ["S", "1a", 0.6189, 0.0925, 0.7507]], "relaxed_in": "r²SCAN+rVV10", "starting_structure": "a calculated one from the Open Quantum Materials Database"}, "ground_state": {"method": "r²SCAN+rVV10", "program": "our DFT code", "energy_above_hull_meV_per_atom": 18, "magnetic_order": "none"}, "notes_on_the_results": {"notes": ["VASP then ran HSE06 on two of the defect's structures and on the perfect cell, with the atoms held. Those are the states that were stable in r²SCAN or might become so, and the hybrid hasn't tested any other charge. The valence-band top is the perfect cell's highest level, moved by r²SCAN's step from its k-point to the true top, and the gap of 2.2 eV is HSE06's by our DFT code.", "As the Fermi level rises through the gap, the defect's charge goes from +1 to 0. (+1/0) is shallow: no deeper state of its electron was found, and a hydrogen-like model with a calculated band mass of 0.19 free-electron masses binds it by roughly 0.028 eV. No negative state was found to be stable in the gap.", "Counting from the valence-band top, the study from r²SCAN+rVV10's energies, in the same gap, has (+1/0) shallow, about 0.028 eV from the conduction-band bottom by a hydrogen-like model.", "At a charge of +1, it has 2 S at 2.48 Å and 2 Se at 2.58 Å, where Zn had 2 S at 2.34 Å and 2 Se at 2.46 Å."], "on_the_method": {"known_error": "This sort of defect wasn't checked systematically, but donors' levels deeper than 0.1 eV were 0.3 eV from measured ones on average, and anion vacancies' 0.5 eV."}}, "run_times": {"this_property": ["Our DFT code, r²SCAN single point (7 atoms, 4×4×4 k-mesh): 13 s on 4 vCPUs (AMD EPYC).", "Our DFT code, r²SCAN single point (7 atoms, 294 k-points): 16 s on 16 vCPUs (AMD EPYC).", "Our DFT code, r²SCAN single point with band energies (7 atoms, 4×4×4 k-mesh, bands at 202 k-points): 14 s on 16 vCPUs (AMD EPYC).", "Our DFT code, r²SCAN single point with band energies (7 atoms, 4×4×4 k-mesh, bands at 7 k-points): 12 s on 4 vCPUs (AMD EPYC).", "Our DFT code, HSE06 single point (7 atoms, 4×4×4 k-mesh): 50 s on 16 vCPUs (AMD EPYC).", "Our DFT code, r²SCAN single point with band energies (7 atoms, 150 k-points, bands at 4 k-points): 27 s on 4 vCPUs (Intel Xeon).", "Our DFT code, r²SCAN DFPT Γ-point phonons, permittivity and Born charges with their ground state (7 atoms, 96 k-points, 294-point k-mesh for the density and further k-points of its own for the field's response): 85 s on 16 vCPUs (AMD EPYC).", "pydefect, finite-size charge corrections, 30 runs: 2 to 4 s each on 4 vCPUs, summing to 75 s.", "Its runs, timed or not, include those on the perfect crystal, and the semilocal search for the defect's structures."]}}